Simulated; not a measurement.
{"formula": "Sr2MoO4", "space_group": "Immm", "property": "a calculation that gave no result", "of": {"calculation": "a random alloy's supercell", "settings": {"element": "Mo", "by": "Fe", "share": 0.5}}, "method": {"name": "a random alloy's supercell, for the crystal as relaxed in r²SCAN+U (U = 2.7 eV on Mo)", "program": "dft"}, "notes": ["The remaining notes are on the crystal's structure and ground state.", "r²SCAN+U can choose the wrong magnetic order, or give one to a crystal that really has none.", "With a U, an order of the d orbitals can distort a crystal far more than it really does."], "caution": "The crystal's structure or ground state is in some doubt; see the notes after the results.", "structure": {"cell": {"a": 3.889, "b": 4.014, "c": 12.822}, "sites": [["Sr", "4i", 0, 0, 0.3517], ["Mo", "2a", 0, 0, 0], ["O", "2b", 0, 0.5, 0.5], ["O", "2d", 0.5, 0, 0.5], ["O", "4i", 0, 0, 0.1632]], "relaxed_in": "r²SCAN+U (U = 2.7 eV on Mo)", "starting_structure": "a calculated one from the Materials Project"}, "ground_state": {"method": "r²SCAN+U", "program": "dft", "energy_above_hull_meV_per_atom": 6, "magnetic_order": "antiferromagnetic", "kind_of_order_is_decided_in_this_method": false}, "notes_on_the_results": {"notes": ["It was stopped before it finished.", "The remaining notes are on the crystal's structure and ground state.", "The crystal's relaxation began in space group I4/mmm with 7 atoms in the primitive cell, and didn't keep that symmetry.", "The magnetic order is undecided, since the states that were compared may fill their orbitals differently.", "Against the structure on which the magnetic orders were first compared, the lowest one's relaxation strains the crystal by up to 1.7%.", "The crystal comes out as a metal with its U, which suits insulators: a U favours moments, and an order of charges or orbitals that would open a gap can be missed."]}, "run_times": {"this_calculation": ["The learned potential PET-OMat, first guess at the structure, which DFT may not use (14 atoms): 8 s on 4 vCPUs (Intel Xeon).", "r²SCAN+U single point, 14 runs (14 atoms): from 13 s (36 k-points, spin-polarised, light settings) to 30 s (60 k-points, spin-polarised) on 4 vCPUs (AMD EPYC), summing to 4.5 min.", "r²SCAN+U single point, 16 runs (spin-polarised): from 8 s (14 atoms, 144 k-points, light settings) to 61 s (28 atoms, 320 k-points) on 16 vCPUs (AMD EPYC), summing to 6.9 min.", "r²SCAN+U single point, 2 runs (112 atoms, 75 k-points, spin-polarised): 75 min to 2.3 h each on 32 vCPUs (Intel Xeon).", "r²SCAN+U search for the lowest filling of the orbitals, 2 runs (14 atoms, 16 k-points, spin-polarised, light settings): 9 to 59 s each on 4 vCPUs (AMD EPYC).", "r²SCAN+U relaxation, 4 runs (spin-polarised): from 87 s (14 atoms, 225 k-points, 7 steps) to 5.8 min (28 atoms, 320 k-points, 6 steps) on 16 vCPUs (AMD EPYC), summing to 14 min.", "r²SCAN+U relaxation, 2 runs (112 atoms, 48 k-points, spin-polarised): 53 min (4 steps) and 3.6 h (6 steps) on 32 vCPUs.", "r²SCAN+U single point with band energies, 2 runs (7 atoms, 972 k-points, spin-polarised): 18 s (bands at 19 k-points) and 24 s (bands at 363 k-points) on 16 vCPUs (AMD EPYC).", "The learned potential PET-OMat, relaxations of the shaken end members, with the choice of their supercell (112 atoms): 86 s on 4 vCPUs (Intel Xeon).", "icet and the learned potential PET-OMat, search for a special quasirandom structure, and its relaxation to start DFT from (112 atoms): 53 s on 4 vCPUs (Intel Xeon).", "r²SCAN+U relaxation, unconverged, 7 runs (112 atoms, 48 k-points, spin-polarised, 6 steps): 60 min to 6.9 h each on 32 vCPUs, summing to 27 h.", "r²SCAN+U relaxation, with its SCF unconverged (112 atoms, 48 k-points, spin-polarised, 3 steps): 4.7 h on 32 vCPUs (Intel Xeon).", "r²SCAN+U relaxation, out of memory (112 atoms, 48 k-points, spin-polarised): 20 s on 32 vCPUs (AMD EPYC).", "Together these used 1272 vCPU-hours."]}}